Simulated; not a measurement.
{"formula": "La4CoSnSb", "space_group": "Cmcm", "property": "orbital make-up of the electronic states", "method": {"name": "r²SCAN, with Löwdin's projections of the states", "program": "our DFT code", "known_error": "In our tests on 61 crystals, our DFT code and VASP agreed within 0.05 eV on a centre and 1 point on a share nine times in ten, but another choice of orbitals often changes a share by 10 to 60% of itself, and typically moves a centre by 0.1 eV, or by 0.3 for an early metal's d and 0.7 for a metal's p."}, "notes": ["Our DFT code projects the states on free atoms' orbitals, made orthogonal by Löwdin's method, and our own script averages over energy, so counts and shares are approximate.", "A shell's centre is the mean energy of the middle 80% of its filled states, over all its element's atoms, and its marks are the means around their 10% and 90% points. Its count includes its share of the bonds, so a formally empty shell has one too.", "Energies are from the Fermi level, and states are counted down to −12 eV, or −17 for La 5d, Sn 5s, Sn 5p, Sb 5s and Sb 5p. A shell may have gaps between its marks, so its centre is a mean and needn't be a level. Weight in a distant band can pull a mark far out, and the centre too.", "Densities of states are of both spins, and are converged to about 5%, except beside narrow peaks and in dips. Those at the Fermi level are averaged over about 0.1 eV, so beside a steep edge they take in its tail.", "The rest of the states lies in shells that aren't named, such as most elements' outer s, or in no orbital, as between the atoms. Most metals' empty p shells aren't projected on, so their neighbours' counts and shares take in part of that weight.", "The d shell of La is wide enough to take in part of the neighbours' states, so its weight in the filled states and at the Fermi level can be too high.", "The f shell of La is empty in the free atom, so its count is mixed in from other states, and its weight in the filled states and at the Fermi level depends much on the projection.", "These states are calculated without spin–orbit coupling, which would split Sb 5p and Sn 5p.", "The remaining notes are on the crystal's structure and ground state.", "r²SCAN puts the magnetic metals Cr, Fe and Co too low in energy beside many of their compounds, so one that has been made can seem unstable, most of all where that element is among its competing phases."], "structure": {"cell": {"a": 7.057, "b": 17.707, "c": 7.064}, "sites": [["La", "4c", 0, 0.0756, 0.25], ["La", "4c", 0, 0.4218, 0.25], ["La", "8d", 0.25, 0.25, 0], ["Co", "4c", 0, 0.251, 0.25], ["Sn", "4c", 0, 0.8908, 0.25], ["Sb", "4c", 0, 0.6089, 0.25]], "relaxed_in": "r²SCAN", "starting_structure": "a calculated one from the Alexandria database"}, "values": {"filled_shells": {"La 5d": {"electrons_per_atom": 2.1, "centre_eV": -1.98, "lower_mark_eV": null, "upper_mark_eV": -0.5}, "La 4f": {"electrons_per_atom": 0.2, "centre_eV": -1.46, "lower_mark_eV": -2.7, "upper_mark_eV": -0.3}, "Co 3d": {"electrons_per_atom": 7.9, "centre_eV": -2.16, "lower_mark_eV": -2.9, "upper_mark_eV": -1.2}, "Sn 5s": {"electrons_per_atom": 1.4, "centre_eV": -6.82, "lower_mark_eV": -7.1, "upper_mark_eV": -6.2}, "Sn 5p": {"electrons_per_atom": 3.2, "centre_eV": -1.39, "lower_mark_eV": -2.5, "upper_mark_eV": -0.7}, "Sb 5s": {"electrons_per_atom": 1.6, "centre_eV": -9.17, "lower_mark_eV": -9.3, "upper_mark_eV": -9.0}, "Sb 5p": {"electrons_per_atom": 3.9, "centre_eV": -2.41, "lower_mark_eV": -3.2, "upper_mark_eV": -1.5}}, "states_at_the_fermi_level_per_eV_per_atom": 0.46, "mean_states_per_eV_per_atom_in_ranges_from_the_fermi_level": {"−1.5 to 0 eV": 0.74, "−0.3 to 0 eV": 0.38, "0 to 0.3 eV": 0.57, "0 to 1.5 eV": 1.21}, "shares_at_the_fermi_level_percent": {"La 5d": 67, "La 4f": 9, "Co 3d": 7, "Sn 5p": 4, "Sb 5p": 1, "the rest": 10}, "states_at_the_fermi_level_per_eV_per_atom_of_its_element": {"La 5d": 0.55, "La 4f": 0.076, "Co 3d": 0.24, "Sn 5s": 0.006, "Sn 5p": 0.14, "Sb 5s": 0.005, "Sb 5p": 0.049}}, "ground_state": {"method": "r²SCAN", "program": "our DFT code", "energy_above_hull_meV_per_atom": 28, "magnetic_order": "none"}, "notes_on_the_results": {"notes": ["Part of La 5d lies far down, among the s bands, which pull its lower mark down to −4.7 eV, so that isn't given as a value.", "Within 1.5 eV of the Fermi level the density of states, per eV and atom and averaged over about 0.1 eV, is highest (4.80) at the upper end of that range. Within 1.5 eV of the Fermi level it is lowest (0.37) at −0.25 eV."]}, "run_times": {"this_property": ["Our DFT code, r²SCAN single point with density of states (14 atoms, 180 k-points, 10×10×10 k-mesh for the density of states): 87 s on 16 vCPUs (AMD EPYC)."]}}